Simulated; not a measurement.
{"formula": "SrIr2Ga3", "space_group": "Cmcm", "property": "optical response and colour of a metal", "method": {"name": "r²SCAN", "program": "dft", "known_error": "In our tests on 21 metals, its reflectance near 633 nm missed the measured one by 4 percentage points in the median, but by 19 to 28 in copper, TiN and AuAl₂, and in an earlier test by 38 in VN."}, "notes": ["The spectrum is that of independent particles, without local fields or spin–orbit coupling. The free electrons' damping isn't calculated, but taken as 0.1 eV. The transitions between bands are smeared by 0.1 eV, and their lifetimes, which would smooth peaks and dips, are left out.", "A reflectance is a flat surface's at normal incidence, and the colour is that of its mirror reflection in daylight. They and ε are means over polarisations. The film is free-standing and has that mean ε, and the sunlight is AM1.5G. The sphere is far smaller than the wavelength, and a value for a range is a mean over photon energy.", "The lowest plasmon is taken as the first energy at which ε₁ rises through zero with an ε₂ under 2, or under 5 if that zero is sharp. The strongest peak of energy loss can lie far higher. Over 8 eV ε₁ often grazes zero, so the plasmon can be many eV wide, and another zero could have counted. Its energy hasn't been tested against measurement."], "structure": {"cell": {"a": 10.163, "b": 7.833, "c": 5.659}, "sites": [["Sr", "4c", 0, 0.16, 0.25], ["Ir", "8e", 0.2991, 0, 0], ["Ga", "4c", 0, 0.5634, 0.25], ["Ga", "8g", 0.1903, 0.7808, 0.25]], "relaxed_in": "r²SCAN", "starting_structure": "a calculated one from the Open Quantum Materials Database"}, "values": {"unscreened_plasma_energy_of_free_electrons_eV": 3.56, "least_unscreened_plasma_energy_over_polarisations_eV": 3.37, "polarisation_of_plasmon_and_onset": "along b", "lowest_plasmon_eV": 14.5, "interband_onset_eV": null, "reflectance_percent": {"450 nm": 43, "550 nm": 46, "633 nm": 57, "650 nm": 58}, "permittivity_at_633_nm": {"ε1": -6.7, "ε2": 12}, "interband_ε2": {"0.5 eV": 57, "0.75 eV": 58, "1 eV": 46, "1.25 eV": 29, "1.5 eV": 20, "2 eV": 11, "3 eV": 6.6, "5 eV": 8.8}, "plasmonic_quality_−ε1/ε2_at_633_nm": 0.57, "colour_CIELAB": {"L*": 75, "a*": 3, "b*": 5, "C*": 6}, "sunlight_absorbed_by_an_opaque_piece_percent": 41, "daylight_through_a_10_nm_film_percent": 40, "width_of_hyperbolic_range_eV": 0.0, "absorption_of_a_small_sphere_in_water_um2_per_um3": {"400 to 700 nm": 25, "700 to 1350 nm": 6.1}, "mean_interband_ε2_from_800_to_2500_nm": 41}, "ground_state": {"method": "r²SCAN", "program": "dft", "energy_above_hull_meV_per_atom": 0, "magnetic_order": "none"}, "notes_on_the_results": {"notes": ["The free electrons' plasma energy is 3.56 eV (3.4 along a, 3.8 along b and 3.5 along c). The plasmon is given for light polarised along b, where the crystal conducts best. That polarisation's ε₁ first rises through zero at 0.56 eV, but with an ε₂ of 79 that is too damped to count as a plasmon. The lowest zero that is sharp, or has little loss, is the plasmon at 14.50 eV.", "Up to 8 eV, the mean ε₂ of the transitions between bands has a local peak of 8.8 at 5.0 eV. For light polarised along b, the ε₂ of the transitions between bands is already over 1 at 0.3 eV, the lowest energy that is looked at, so no onset is given. A clear window, in which it stays under 1 just above the plasmon, is looked for only where the plasmon lies under 5 eV.", "At 633 nm, by axis, ε is −3.5 + 14i along a, −14 + 15i along b and −2.7 + 6.6i along c. Depending on the polarisation, it reflects 53% along a, 71% along b and 46% along c, a contrast of 25 points.", "The absorption of a small sphere of it in water has no strong, clear peak between 0.5 and 5 eV. The sphere's plasmon needs ε₁ near −3.5 and a small ε₂.", "From 2.12 eV to 3.89 eV, ε₁ is negative for one polarisation and positive for another, and that is the widest of several such stretches. But to count as hyperbolic it has to be larger in size than ε₂ in both, and no such range is 0.05 eV wide. Within that stretch it comes nearest at 2.88 eV, where ε is −0.66 + 7.5i along a, −3.7 + 6.3i along b and 3.6 + 6.1i along c."]}, "run_times": {"this_property": ["r²SCAN single point with independent-particle optics (12 atoms, 288 k-points, 144-point k-mesh for the optics, 181 bands, k·p interpolation between the k-points): 2.3 min on 4 vCPUs (AMD EPYC)."]}}